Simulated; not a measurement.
{"formula": "Zr2PdZn16", "space_group": "R3m", "property": "Bader charges", "method": {"name": "r²SCAN, with Bader's analysis of the density", "program": "our DFT code", "known_error": "In our tests on over 100 crystals, our DFT code's and VASP's mean charges of an element differed by 0.01 e in the median, and by about 0.3 e at most, in perchlorates, where our DFT code's match a calculation with all the electrons."}, "notes": ["Sites are numbered by element in the order of the structure's list, and are given only where an element's atoms differ by 0.05 e or more.", "A Bader charge is not an oxidation state: in a salt it's usually smaller, and in an alloy it also counts how the atoms share the space.", "Our own script averages the atoms' charges, and gives any maximum of the density on a bond between two like atoms of a non-metal or metalloid to those atoms.", "Electrons between the atoms, as in an electride, count as an atom's unless the density has a maximum there."], "values": {"mean_charges_e": {"Zr": 1.48, "Pd": -0.77, "Zn": -0.14}, "charges_of_unlike_sites_e": {"Zn1": -0.04, "Zn2": -0.14, "Zn3": -0.07, "Zn4": -0.21, "Zn5": -0.15}, "mean_basin_volumes_Å3": {"Zr": 16.6, "Pd": 18.3, "Zn": 14.2}}, "structure": {"cell": {"a": 8.7, "c": 12.776}, "sites": [["Zr", "3a", 0, 0, 0], ["Zr", "3a", 0, 0, 0.3276], ["Pd", "3a", 0, 0, 0.5648], ["Zn", "3a", 0, 0, 0.7689], ["Zn", "9b", 0.163, 0.837, 0.1467], ["Zn", "9b", 0.1657, 0.8343, 0.4961], ["Zn", "9b", 0.1736, 0.8264, 0.8457], ["Zn", "18c", 0.0358, 0.3689, 0.3289]], "relaxed_in": "r²SCAN", "starting_structure": "a calculated one from the Alexandria database"}, "ground_state": {"method": "r²SCAN", "program": "our DFT code", "energy_above_hull_meV_per_atom": 8, "magnetic_order": "none"}, "run_times": {"this_property": ["Our DFT code, r²SCAN single point with Bader charges (19 atoms, 400 k-points): 34 s on 16 vCPUs (AMD EPYC)."]}}